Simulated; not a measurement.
{"formula": "MnCoNi14", "space_group": "Amm2", "property": "Bader charges", "method": {"name": "r²SCAN, with Bader's analysis of the density", "program": "our DFT code", "known_error": "In our tests on over 100 crystals, our DFT code's and VASP's mean charges of an element differed by 0.01 e in the median, and by about 0.3 e at most, in perchlorates, where our DFT code's match a calculation with all the electrons."}, "notes": ["Sites are numbered by element in the order of the structure's list, and are given only where an element's atoms differ by 0.05 e or more.", "A Bader charge is not an oxidation state: in a salt it's usually smaller, and in an alloy it also counts how the atoms share the space.", "Our own script averages the atoms' charges, and gives any maximum of the density on a bond between two like atoms of a non-metal or metalloid to those atoms.", "Electrons between the atoms, as in an electride, count as an atom's unless the density has a maximum there.", "The remaining notes are on the crystal's structure and ground state.", "r²SCAN puts the magnetic metals Cr, Fe and Co too low in energy beside many of their compounds, so one that has been made can seem unstable, most of all where that element is among its competing phases.", "r²SCAN can give a metal moments that are too large, or that the real one lacks, and can choose the wrong order."], "values": {"mean_charges_e": {"Mn": 0.65, "Co": 0.09, "Ni": -0.05}, "charges_of_unlike_sites_e": {"Ni1": -0.02, "Ni2": 0.0, "Ni3": 0.0, "Ni4": -0.04, "Ni5": -0.16, "Ni6": -0.03, "Ni7": -0.07}, "mean_basin_volumes_Å3": {"Mn": 9.8, "Co": 10.7, "Ni": 10.8}}, "structure": {"cell": {"a": 8.098, "b": 4.942, "c": 8.563}, "sites": [["Mn", "2a", 0, 0, 0], ["Co", "2a", 0, 0, 0.4989], ["Ni", "2b", 0.5, 0, 0.1693], ["Ni", "2b", 0.5, 0, 0.6684], ["Ni", "4c", 0.2475, 0, 0.3364], ["Ni", "4c", 0.2522, 0, 0.8356], ["Ni", "4d", 0, 0.2494, 0.7495], ["Ni", "4e", 0.5, 0.2489, 0.4173], ["Ni", "8f", 0.2514, 0.2489, 0.5857]], "relaxed_in": "r²SCAN", "starting_structure": "a calculated one from the Alexandria database"}, "ground_state": {"method": "r²SCAN", "program": "our DFT code", "energy_above_hull_meV_per_atom": 38, "magnetic_order": "ferromagnetic"}, "run_times": {"this_property": ["Our DFT code, r²SCAN single point with Bader charges (16 atoms, 1,296 k-points, spin-polarised): 10 min on 16 vCPUs (Intel Xeon)."]}}